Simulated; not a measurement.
{"formula": "Au6Al2Sn", "space_group": "C2/m", "property": "Bader charges", "method": {"name": "r²SCAN, with Bader's analysis of the density", "program": "our DFT code", "known_error": "In our tests on over 100 crystals, our DFT code's and VASP's mean charges of an element differed by 0.01 e in the median, and by about 0.3 e at most, in perchlorates, where our DFT code's match a calculation with all the electrons."}, "notes": ["Sites are numbered by element in the order of the structure's list, and are given only where an element's atoms differ by 0.05 e or more.", "A Bader charge is not an oxidation state: in a salt it's usually smaller, and in an alloy it also counts how the atoms share the space.", "Our own script averages the atoms' charges, and gives any maximum of the density on a bond between two like atoms of a non-metal or metalloid to those atoms.", "Electrons between the atoms, as in an electride, count as an atom's unless the density has a maximum there.", "The values leave out spin–orbit coupling."], "values": {"mean_charges_e": {"Au": -0.79, "Al": 1.95, "Sn": 0.84}, "charges_of_unlike_sites_e": {"Au1": -0.68, "Au2": -0.58, "Au3": -1.11}, "mean_basin_volumes_Å3": {"Au": 23.1, "Al": 6.8, "Sn": 18.3}}, "structure": {"cell": {"a": 8.234, "b": 4.578, "c": 9.155, "beta": 98.8}, "sites": [["Au", "4i", 0.0958, 0, 0.7066], ["Au", "4i", 0.3427, 0, 0.0935], ["Au", "4i", 0.4094, 0, 0.6255], ["Al", "4i", 0.2434, 0, 0.361], ["Sn", "2a", 0, 0, 0]], "relaxed_in": "r²SCAN", "starting_structure": "a calculated one from the Alexandria database"}, "ground_state": {"method": "r²SCAN", "program": "our DFT code", "energy_above_hull_meV_per_atom": 53, "magnetic_order": "none"}, "run_times": {"this_property": ["Our DFT code, r²SCAN single point with Bader charges (9 atoms, 576 k-points): 14 s on 16 vCPUs (AMD EPYC)."]}}